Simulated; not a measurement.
{"formula": "LaAu3Al4", "space_group": "P4/mmm", "property": "relaxed structure and formation energy", "method": {"name": "r²SCAN", "program": "our DFT code", "known_error": "On alloys and other crystals with few anions or none in our tests, it missed measured formation enthalpies by 0.05 eV per atom and volumes by 1.5% on average. Its competing phases and elements may have used any of our builds. Put on one zero, their energies agreed within 0.13 meV per atom in nine of ten, but about one magnetic run in fifty ended in another state."}, "notes": ["A learned potential took the relaxation's first steps, and DFT finished it. No distortion of lower symmetry was looked for, except any that an order of spins or orbitals brings, so the crystal may be unstable against one.", "The values with spin–orbit coupling rest on a further run, with no atom moved. All the others leave it out. In our tests on six compounds, our DFT code and VASP differed by 0.01 eV per atom on average in the coupling's effect on the formation energy.", "The hull is built from a list of measured and predicted phases of these elements, in the same method. Most of those were relaxed by a learned potential and then loosely by DFT, which in a few left the potential's cell as it was.", "In our tests the cohesive energies of 22 transition metals missed by 0.4 eV per atom on average, and a compound carries its elements' errors in proportion.", "The states at the Fermi level are averaged over about 0.1 eV.", "A label such as Au1 counts that element's sites, in the structure's order.", "The formation energy is relative to double hcp La, fcc Au and fcc Al.", "Our list of phases has no other structure of this formula, so none was compared."], "values": {"formation_energy_eV_per_atom": -0.699, "energy_above_hull_meV_per_atom": 1, "cohesive_energy_eV_per_atom": 4.27, "band_gap_eV": 0.0, "states_at_fermi_level_per_eV_per_atom": 0.44, "unenhanced_sommerfeld_coefficient_mJ_per_K2_per_mol_of_atoms": 1.04, "density_g_per_cm3": 8.74, "volume_Å3_per_atom": 19.89, "magnetic_order": "none", "formation_energy_with_spin_orbit_eV_per_atom": -0.742, "band_gap_with_spin_orbit_eV": 0.0, "states_at_fermi_level_with_spin_orbit_per_eV_per_atom": 0.44, "dimensions_of_bonding": 3, "is_polar": false, "nearest_neighbours_Å": {"Au–Al": 2.59, "La–Au": 3.34}, "neighbours": {"La": "8 Au at 3.34 Å and 8 Al at 3.56 Å", "Au1": "8 Al at 2.61 Å [cube]", "Au2": "4 Al at 2.59 Å, 1 Au at 2.80 Å and 4 La at 3.34 Å", "Al": "4 Au (2 at 2.59 and 2 at 2.61 Å), 5 Al (1 at 2.97 and 4 at 3.03 Å) and 2 La at 3.56 Å"}, "lowest_mixture_of_other_formulas": [{"formula": "LaAu2Al2", "space_group": "P4/nmm", "share_of_atoms": 0.625, "formation_energy_eV_per_atom": -0.83, "structure_is_by_analogy": true}, {"formula": "AuAl2", "space_group": "Fm-3m", "share_of_atoms": 0.375, "formation_energy_eV_per_atom": -0.483, "structure_is_from": "the Materials Project"}], "energy_above_that_mixture_meV_per_atom": 1}, "structure": {"cell": {"a": 4.286, "c": 8.665}, "sites": [["La", "1a", 0, 0, 0], ["Au", "1b", 0, 0, 0.5], ["Au", "2h", 0.5, 0.5, 0.1613], ["Al", "4i", 0, 0.5, 0.3287]], "relaxed_in": "r²SCAN", "before_relaxation": {"source": "a calculated one from the Alexandria database", "space_group": "P4/mmm", "cell": {"a": 4.298, "c": 8.771}, "sites": [["La", "1a", 0, 0, 0], ["Au", "1b", 0, 0, 0.5], ["Au", "2h", 0.5, 0.5, 0.1594], ["Al", "4i", 0, 0.5, 0.3272]]}}, "notes_on_the_results": {"notes": ["The relaxed crystal is itself among the listed phases, one from Alexandria.", "No lower state came from starting with parallel spins."]}, "run_times": {"relaxation_and_ground_state": ["The learned potential PET-MAD, first guess at the structure, which DFT may not use (8 atoms): 12 s on 4 vCPUs (AMD EPYC).", "Our DFT code, r²SCAN single point, 5 runs (8 atoms): from 6 s (192 k-points, light settings) to 12 s (512 k-points) on 4 vCPUs (AMD EPYC), summing to 45 s.", "Our DFT code, r²SCAN relaxation (8 atoms, 216 k-points, 5 steps): 15 s on 4 vCPUs (AMD EPYC).", "Our DFT code, r²SCAN single point with band energies (8 atoms, 294 k-points, bands at 144 k-points): 16 s on 4 vCPUs (AMD EPYC).", "Our DFT code, r²SCAN single point with density of states (8 atoms, 128 k-points, 1,024-point k-mesh for the density of states): 14 s on 4 vCPUs (AMD EPYC).", "Our DFT code, r²SCAN+SOC single point with density of states (8 atoms, 128 k-points, 1,024-point k-mesh for the density of states): 14 s on 16 vCPUs (AMD EPYC).", "Together these used 11 vCPU-minutes."]}}